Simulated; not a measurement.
{"formula": "C4H7Al3FN2O12P3", "space_group": "P-1", "property": "relaxed structure and formation energy", "method": {"name": "r²SCAN+rVV10", "program": "dft", "known_error": "On molecular and organic crystals with hydrogen in our tests, none with a Hubbard U, it put 14 formation energies 0.1 eV per atom below their measured enthalpies, and made volumes 5% too small, on average. Its competing phases and elements may have used any of our builds. Put on one zero, their energies agreed within 0.13 meV per atom in nine of ten, but about one magnetic run in fifty ended in another state."}, "notes": ["The hull is built from a list of measured and predicted phases of these elements, in the same method. Most of those were relaxed by a learned potential and then loosely by DFT, which in a few left the potential's cell as it was.", "The formation energy leaves out zero-point energy, which matters with so much hydrogen, and in our tests those of compounds rich in N–H bonds lay 0.06 to 0.19 eV per atom below their measured enthalpies.", "An organic compound can lie far above the hull and still keep, since its bonds change only over high barriers.", "The groups are judged by their atoms' distances, and leave out bonds to metals.", "A label such as Al1 counts that element's sites, in the structure's order.", "Our list of phases has no other structure of this formula, so none was compared.", "The gap in r²SCAN+rVV10 is typically 20 to 30% too narrow, by our tests."], "values": {"formation_energy_eV_per_atom": -1.78, "energy_above_hull_meV_per_atom": 90, "cohesive_energy_eV_per_atom": 5.33, "band_gap_eV": 5.19, "gap_is_direct": true, "least_direct_gap_eV": 5.19, "density_g_per_cm3": 2.08, "volume_Å3_per_atom": 11.68, "magnetic_order": "none", "covalent_groups_of_non_metals_per_formula_unit": {"C4H7N2": 1, "PO4": 3}, "dimensions_of_bonding": 3, "is_polar": false, "nearest_neighbours_Å": {"N–H": 1.04, "C–H": 1.08, "C–N": 1.33, "P–O": 1.5, "Al–O": 1.72, "Al–F": 1.86}, "neighbours": {"Al1 and Al2": "4 O at 1.72 to 1.75 Å [AlO₄ tetrahedron, angles 103 to 114°]", "Al3": "4 O at 1.82 to 1.90 Å and 2 F at 1.86 and 1.88 Å [AlO₄F₂ octahedron, angles 80 to 97°]", "C1 and C2": "1 H at 1.08 Å, 1 C at 1.36 Å and 1 N at 1.37 to 1.38 Å (C–C–N 107°)", "C3": "1 H at 1.08 Å and 2 N at 1.33 Å (N–C–N 108°)", "C4": "3 H at 1.09 Å and 1 N at 1.46 Å", "P1, P2 and P3": "4 O at 1.50 to 1.55 Å", "O1, O2, O3, O4, O5, O6, O7, O8, O9, O10, O11 and O12": "1 P at 1.50 to 1.55 Å and 1 Al at 1.72 to 1.90 Å (P–O–Al 126 to 160°)", "N1": "1 H at 1.04 Å and 2 C at 1.33 and 1.37 Å (C–N–C 109°)", "N2": "3 C (1 at 1.33, 1 at 1.38 and 1 at 1.46 Å)", "H1, H2, H4, H5, H6 and H7": "1 C at 1.08 to 1.09 Å", "H3": "1 N at 1.04 Å, facing 1 O at 1.77 Å (N–H···O 162°)", "F": "2 Al at 1.86 and 1.88 Å (100° apart)"}, "shortest_distances_of_other_pairs_Å": {"Al–Al": 2.87}, "lowest_mixture_of_other_formulas": [{"formula": "AlPO4", "space_group": "P3_221", "share_of_atoms": 0.375, "formation_energy_eV_per_atom": -2.888, "structure_is_from": "the Materials Project"}, {"formula": "(NH4)3Al2(PO4)3", "space_group": "C2/c", "share_of_atoms": 0.333, "formation_energy_eV_per_atom": -1.709, "structure_is_from": "the Materials Project"}, {"formula": "Al(NH3)3F3", "space_group": "P2_1/c", "share_of_atoms": 0.167, "formation_energy_eV_per_atom": -1.305, "structure_is_by_analogy": true}, {"formula": "C", "share_of_atoms": 0.125}], "energy_above_that_mixture_meV_per_atom": 90}, "measured": ["Measured at 293 K: a = 9.155 Å, b = 9.157 Å, c = 9.308 Å, α = 86.89°, β = 77.85° and γ = 88.95° (Dawson et al., Chemical Science, 2024; COD 1570998). The relaxed volume is 1.9% smaller. In the measured cell, the relaxed fractional coordinates put the farthest atom 0.65 Å from its measured place.", "Measured: volume 11.90 Å³/atom (293 K, diffraction)."], "structure": {"cell": {"a": 9.107, "b": 9.139, "c": 9.237, "alpha": 86.78, "beta": 76.8, "gamma": 89.73}, "sites": [["Al", "2i", 0.1093, 0.3816, 0.156], ["Al", "2i", 0.1293, 0.1525, 0.5763], ["Al", "2i", 0.3652, 0.5637, 0.5839], ["C", "2i", 0.2697, 0.8508, 0.0104], ["C", "2i", 0.2915, 0.9209, 0.1303], ["C", "2i", 0.4854, 0.7761, 0.0575], ["C", "2i", 0.4966, 0.9193, 0.2751], ["P", "2i", 0.1227, 0.8164, 0.5971], ["P", "2i", 0.1256, 0.382, 0.8229], ["P", "2i", 0.3323, 0.3503, 0.3523], ["O", "2i", 0.0121, 0.7454, 0.7329], ["O", "2i", 0.0357, 0.5579, 0.1573], ["O", "2i", 0.0483, 0.8265, 0.4631], ["O", "2i", 0.1424, 0.2502, 0.7271], ["O", "2i", 0.1543, 0.9724, 0.6364], ["O", "2i", 0.1482, 0.3223, 0.9754], ["O", "2i", 0.24, 0.502, 0.7611], ["O", "2i", 0.2651, 0.4633, 0.4626], ["O", "2i", 0.2691, 0.7352, 0.5596], ["O", "2i", 0.2709, 0.1961, 0.4172], ["O", "2i", 0.2827, 0.3789, 0.204], ["O", "2i", 0.4951, 0.6527, 0.6886], ["N", "2i", 0.3916, 0.7613, 0.9676], ["N", "2i", 0.427, 0.8728, 0.1572], ["H", "2i", 0.1795, 0.8571, 0.9526], ["H", "2i", 0.2239, 0.9992, 0.1988], ["H", "2i", 0.4165, 0.703, 0.872], ["H", "2i", 0.3864, 0.1151, 0.7501], ["H", "2i", 0.4374, 0.8677, 0.3814], ["H", "2i", 0.49, 1.0379, 0.279], ["H", "2i", 0.4081, 0.2785, 0.95], ["F", "2i", 0.4842, 0.3952, 0.5867]], "relaxed_in": "r²SCAN+rVV10", "before_relaxation": {"source": "a measured one from the Crystallography Open Database", "space_group": "P-1", "cell": {"a": 9.155, "b": 9.157, "c": 9.308, "alpha": 86.89, "beta": 77.85, "gamma": 88.95}, "sites": [["Al", "2i", 0.1025, 0.3807, 0.154], ["Al", "2i", 0.132, 0.1576, 0.5778], ["Al", "2i", 0.3635, 0.5613, 0.5871], ["C", "2i", 0.2573, 0.8597, 0.0028], ["C", "2i", 0.2803, 0.9227, 0.1263], ["C", "2i", 0.4617, 0.7657, 0.0485], ["C", "2i", 0.4778, 0.8928, 0.2682], ["P", "2i", 0.1243, 0.8105, 0.6048], ["P", "2i", 0.1295, 0.3842, 0.8218], ["P", "2i", 0.3317, 0.3536, 0.3559], ["O", "2i", 0.0148, 0.7572, 0.7419], ["O", "2i", 0.0234, 0.548, 0.1593], ["O", "2i", 0.043, 0.8038, 0.4731], ["O", "2i", 0.1407, 0.2468, 0.7397], ["O", "2i", 0.1451, 0.97, 0.6307], ["O", "2i", 0.1556, 0.3214, 0.9761], ["O", "2i", 0.2517, 0.4935, 0.7517], ["O", "2i", 0.2605, 0.4653, 0.4642], ["O", "2i", 0.2681, 0.726, 0.5648], ["O", "2i", 0.2777, 0.1903, 0.4203], ["O", "2i", 0.2775, 0.3683, 0.2004], ["O", "2i", 0.4952, 0.6554, 0.6944], ["N", "2i", 0.3717, 0.7631, 0.9577], ["N", "2i", 0.4104, 0.8608, 0.152], ["H", "2i", 0.1756, 0.8796, 0.9563], ["H", "2i", 0.219, 0.9937, 0.1814], ["H", "2i", 0.3661, 0.7104, 0.8677], ["H", "2i", 0.418, 0.139, 0.754], ["H", "2i", 0.438, 0.828, 0.354], ["H", "2i", 0.441, 0.988, 0.305], ["H", "2i", 0.4496, 0.2911, 0.9574], ["F", "2i", 0.4909, 0.3986, 0.5807]]}}, "notes_on_the_results": {"notes": ["DFT reaches this structure both by itself and after a learned potential has taken the relaxation's first steps. No distortion of lower symmetry was looked for, except any that an order of spins or orbitals brings, so the crystal may be unstable against one.", "Through their 4 O, Al1 and Al2 each share corners with 4 P. Through its 4 O and 2 F, Al3 shares an edge with 1 Al, and corners with 4 P. Through its 4 O, each P shares corners with 4 Al. That count leaves out C and N.", "The formation energy is relative to fcc Al, graphite, black P (measured enthalpies usually start from red P or else from white P, which lies higher), O₂ molecules, N₂ molecules, H₂ molecules and F₂ molecules.", "The relaxed crystal is itself among the listed phases, and the Materials Project or the COD lists a sample in its space group.", "No moments survive from a start with parallel spins.", "The band gap is direct, at the zone-boundary point k = (0, 0.5, 0.5). The valence bands are as high at the zone-boundary point k = (0, 0.5, 0), to within 0.01 eV. Here k is in the reciprocal axes of the conventional cell."]}, "run_times": {"relaxation_and_ground_state": ["The learned potential PET-MAD, first guess at the structure, which DFT may not use (64 atoms): 51 s on 4 vCPUs (AMD EPYC).", "r²SCAN+rVV10 single point, 2 runs (64 atoms, 18 k-points, spin-polarised): 20 to 22 s each on 16 vCPUs (AMD EPYC).", "r²SCAN+rVV10 relaxation, 3 runs (64 atoms): from 24 s (60 k-points, 2 steps) to 51 s (12 k-points, 15 steps) on 16 vCPUs (AMD EPYC), summing to 2.1 min.", "r²SCAN+rVV10 single point with band energies, 2 runs (64 atoms, 18 k-points): 22 s (bands at 22 k-points) and 48 s (bands at 69 k-points) on 16 vCPUs (AMD EPYC).", "Together these used 67 vCPU-minutes."]}}